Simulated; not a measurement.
{"formula": "LaFeO3", "space_group": "R-3c", "property": "surface energy and band edges", "of": {"face": "(1 0 -1 1)", "termination": "half a plane of LaO, with O at 0.32 Å beneath it as cut"}, "method": {"name": "r²SCAN+U (U = 2.5 eV on Fe) on a slab, with HSE06 for the band edges that are marked so", "program": "dft", "known_error": "Magnets with a gap are untested, and on ten faces of other crystals ionisation energies were on average 0.8 eV too low in r²SCAN and 0.4 eV off in HSE06, and up to 1.7 and 1.1 too low. No slab in those tests had a U."}, "notes": ["The slab was started in the crystal's magnetic order, and no other was tried at the face.", "The band edges are the crystal's own, and leave out the face's states in the gap.", "The moments are sizes, for each element's outermost atoms, however deep those lie. Each is within a sphere whose radius is about 0.4 of its atom's shortest bond, so a change in that bond at the face changes the value by that alone.", "The cut leaves half of one plane on each side, and a face that ends in a whole plane can have very different values.", "The cut breaks 18.7 La–O (2.41 to 2.79 Å) and 11.2 Fe–O (2.00 Å) bonds per nm², for the two new faces together.", "With a U, the d or f electrons at a face may have several states, and no other was sought.", "The slab is bare and stoichiometric. A learned potential (PET-OMat) chose its cut and starting positions, from which r²SCAN+U relaxed it, with its middle held. A reconstruction may have been missed.", "The remaining notes are on the crystal's structure and ground state.", "A real form can lie above another if it is made at high pressure or temperature. DFT can also misrank two forms, as r²SCAN puts rutile above anatase, and hcp Co above bcc.", "In our tests on oxides, the gap in r²SCAN with a U missed measured ones by 0.5 eV on average, and was about as often too wide as too narrow.", "r²SCAN+U can choose the wrong magnetic order, or give one to a crystal that really has none."], "caution": "Some of these results are doubtful; see the notes after them.", "values": {"surface_energy_J_per_m2": 1.43, "ionisation_energy_eV": 4.87, "electron_affinity_eV": 2.11, "ionisation_energy_hse06_eV": 5.45, "electron_affinity_hse06_eV": 1.71, "gap_at_face_eV": 2.63, "filled_surface_states_above_valence_top_eV": 0.13, "tensile_surface_stress_averaged_over_directions_N_per_m": 0.3, "outer_atoms_move_out_from_slab_middle_A": {"La": -0.07, "O": -0.32}, "moment_within_spheres_of_topmost_atoms_μB": {"Fe": 3.67}, "their_moment_within_spheres_in_the_crystal_μB": {"Fe": 3.92}}, "structure": {"cell": {"a": 5.596, "c": 13.454}, "sites": [["La", "6a", 0, 0, 0.25], ["Fe", "6b", 0, 0, 0], ["O", "18e", 0.4301, 0, 0.25]], "relaxed_in": "r²SCAN+U (U = 2.5 eV on Fe)", "starting_structure": "a measured one from the Crystallography Open Database", "slab": {"atoms": 100, "thickness_A": 22.8, "surface_cell": {"a": 5.6, "b": 9.53, "gamma": 90.0}}}, "ground_state": {"method": "r²SCAN+U", "program": "dft", "energy_above_hull_meV_per_atom": 6, "magnetic_order": "antiferromagnetic"}, "notes_on_the_results": {"notes": ["The surface stress isn't converged with thickness: a thinner slab gives 0.5 N/m.", "The remaining notes are on the crystal's structure and ground state.", "The crystal lies 6 meV per atom above another structure of this formula, a measured one (COD 1561805) in space group Pnma."]}, "run_times": {"this_property": ["The learned potential PET-OMat, first guess at the structure, which DFT may not use (10 atoms): 7 s on 4 vCPUs (Intel Xeon).", "The learned potential PET-OMat, screening and relaxations of candidate slabs, 3 runs (at most 96 atoms): from 63 s (1 face) to 3.7 min (13 faces) on 16 vCPUs (AMD EPYC), summing to 6.2 min.", "r²SCAN+U relaxation in a fixed cell, 6 runs (spin-polarised, cell with vacuum): from 34 s (40 atoms, 9 k-points, 6 steps) to 3.8 min (100 atoms, 6 k-points, 7 steps) on 16 vCPUs (AMD EPYC), summing to 8.2 min.", "r²SCAN+U single point, 10 runs (spin-polarised): from 14 s (40 atoms, 6 k-points, cell with vacuum) to 3.0 min (100 atoms, 12 k-points, cell with vacuum) on 16 vCPUs (AMD EPYC), summing to 8.3 min.", "r²SCAN+U single point, 2 runs (10 atoms, 108 k-points, spin-polarised): 19 to 20 s each on 4 vCPUs (AMD EPYC).", "r²SCAN+U single point with band energies, 3 runs (12 k-points, spin-polarised, cell with vacuum): from 1.9 min (60 atoms, bands at 29 k-points) to 6.1 min (100 atoms, bands at 22 k-points) on 16 vCPUs (AMD EPYC), summing to 9.9 min.", "r²SCAN+U single point with band energies (10 atoms, 4×4×4 k-mesh, bands at 1 k-point, spin-polarised): 8 s on 4 vCPUs (AMD EPYC).", "HSE06 single point (10 atoms, 4×4×4 k-mesh, spin-polarised): 12 s on 16 vCPUs (AMD EPYC).", "HSE06 single point, 3 runs (6 k-points, spin-polarised, cell with vacuum): from 2.5 min (40 atoms) to 5.5 min (60 atoms) on 16 vCPUs (AMD EPYC), summing to 11 min.", "Together these used 12 vCPU-hours.", "These runs were for 3 cuts of its faces together."]}}